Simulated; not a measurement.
{"formula": "Li2Sb(CO3)(PO4)", "space_group": "P2_1/m", "property": "electric field gradients and quadrupole couplings", "method": {"name": "r²SCAN", "program": "dft", "known_error": "In our tests on 74 crystals, 83 quadrupole couplings of various elements lay typically 10% from the measured ones, and within 25% four times in five, though small ones can be far off."}, "notes": ["The gradients are for atoms at rest. Vzz is the tensor's principal value of largest size. A coupling is the size of eQVzz/h, for the isotope's tabulated quadrupole moment Q (Stone, IAEA, INDC(NDS)-0833, 2021). A site's number counts its element's sites in the structure's order.", "Spin–orbit coupling is left out, which can move the gradients at and beside Sb. In our tests it moved some heavy elements' by next to nothing, and Bi's in Bi₂Se₃ by over half.", "The remaining notes are on the crystal's structure and ground state.", "The gap in r²SCAN is typically 20 to 30% too narrow, by our tests."], "caution": "Some of these results are doubtful; see the notes after them.", "values": {"sites": {"Li": {"Vzz_1e21_V_per_m2": -0.114, "asymmetry": 0.96, "isotope": "7Li", "quadrupole_coupling_size_MHz": 0.111, "highest_NQR_line_MHz": 0.063}, "Sb": {"Vzz_1e21_V_per_m2": -28.2, "asymmetry": 0.17, "Vzz_axis": "at 17° to its shortest bond (to O)", "isotope": "121Sb", "quadrupole_coupling_size_MHz": 371, "highest_NQR_line_MHz": 111}, "C": {"Vzz_1e21_V_per_m2": 2.96, "asymmetry": 0.54}, "P": {"Vzz_1e21_V_per_m2": -2.91, "asymmetry": 0.13}, "O1": {"Vzz_1e21_V_per_m2": -13.5, "asymmetry": 0.74, "isotope": "17O", "quadrupole_coupling_size_MHz": 8.34, "highest_NQR_line_MHz": 2.31}, "O2": {"Vzz_1e21_V_per_m2": 10.6, "asymmetry": 0.58, "isotope": "17O", "quadrupole_coupling_size_MHz": 6.56, "highest_NQR_line_MHz": 1.86}, "O3": {"Vzz_1e21_V_per_m2": 8.21, "asymmetry": 0.28, "isotope": "17O", "quadrupole_coupling_size_MHz": 5.08, "highest_NQR_line_MHz": 1.5}, "O4": {"Vzz_1e21_V_per_m2": 9.13, "asymmetry": 0.68, "isotope": "17O", "quadrupole_coupling_size_MHz": 5.65, "highest_NQR_line_MHz": 1.58}, "O5": {"Vzz_1e21_V_per_m2": 11.7, "asymmetry": 0.12, "isotope": "17O", "quadrupole_coupling_size_MHz": 7.23, "highest_NQR_line_MHz": 2.16}, "O6": {"Vzz_1e21_V_per_m2": 9.16, "asymmetry": 0.58, "isotope": "17O", "quadrupole_coupling_size_MHz": 5.67, "highest_NQR_line_MHz": 1.61}}}, "structure": {"cell": {"a": 5.073, "b": 6.613, "c": 9.304, "beta": 95.19}, "sites": [["Li", "4f", 0.229, 0.0529, 0.2046], ["Sb", "2e", 0.1682, 0.25, 0.6376], ["C", "2e", 0.1575, 0.25, 0.9191], ["P", "2e", 0.7568, 0.25, 0.3672], ["O", "2e", 0.1245, 0.25, 0.05], ["O", "2e", 0.3806, 0.25, 0.8643], ["O", "2e", 0.4711, 0.25, 0.307], ["O", "2e", 0.7787, 0.25, 0.5359], ["O", "2e", 0.9481, 0.25, 0.8196], ["O", "4f", 0.0866, 0.5651, 0.6824]], "relaxed_in": "r²SCAN", "starting_structure": "a calculated one from the Materials Project"}, "ground_state": {"method": "r²SCAN", "program": "dft", "energy_above_hull_meV_per_atom": 41, "magnetic_order": "none"}, "notes_on_the_results": {"notes": ["By Löwdin's projections, Sb's p orbital along the axis of Vzz holds 0.76 electrons, and the two across it 0.50 each on average. These counts move charge from anions to cations, so they compare only between sites with like neighbours, and to about 0.03 electron. In our tests such counts followed large changes of a gradient, but not always those of about 10%.", "Where the asymmetry is near 1, Vzz's sign and axis say little.", "The remaining notes are on the crystal's structure and ground state.", "The crystal's relaxation moved far from the starting structure.", "Learned potentials relaxed some other structures of this formula and put them higher, and DFT didn't calculate them, so one may still be lower."]}, "run_times": {"this_property": ["r²SCAN single point with electric field gradients (24 atoms, 120 k-points): 11 s on 16 vCPUs (Intel Xeon).", "r²SCAN single point (24 atoms, 120 k-points): 17 s on 16 vCPUs (Intel Xeon).", "Together these used 7.5 vCPU-minutes."]}}